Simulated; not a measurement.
{"step": "CHNH* → CNH* + H*", "face": "tetragonal MoSi₂(110)", "about": "Part of a network of reactions for the thermal atomic layer deposition of MoSi2 on itself. The slab was cut from the crystal at rev-vdW-DF2's lattice (a = 3.215, c = 7.867 Å), and is 6.8 Å thick, with its lowest 50% of atoms held and Mo and Si outermost. In rev-vdW-DF2 its surface energy is 8% above that of the lowest face that was tried, (112), at chemical potentials midway between those of the film's equilibria with its two neighbouring solids. In rev-vdW-DF2's tests of this slab with Cl, CO and an adatom, a finer k-mesh than the energies' moved an energy of adsorption by up to 0.005 eV (0.2%), a wider cell (where the site was the same) by 0.007 eV (0.3%), and more held layers by 0.04 eV (2.1%), where the percentages are of those energies' mean size. The film is taken to be this form of the crystal, though it may grow in another, or be amorphous.", "method": "Plane-wave PAW DFT in our DFT code. rev-vdW-DF2 made the structures and vibrations, from starts that learned potentials proposed, and r²SCAN+rVV10, optB88-vdW and RPBE are single points on those structures. optB88-vdW is close kin to rev-vdW-DF2, so their agreement shows little, and RPBE has no dispersion, so it binds large fragments too weakly. A star marks what is adsorbed. Each fragment is alone in its cell on a clean face, where a film that grows is crowded and rough. Energies are electronic, with no zero-point energy unless they say so. The slab is Mo28Si56, with its lowest 42 atoms held, in a cell of 1.25 nm² by 25 Å, with a dipole correction. Its k-mesh is 2×2 shifted for structures and 3×3 for energies, which are extrapolated from a Gaussian smearing of 0.2 eV. Each energy had a search for lower electronic states. rev-vdW-DF2's also tested for a magnet, and the other methods have spin only where it found one. Wavenumbers are with the slab held still, so by the reduced mass the stretch of a bond to one of its atoms is too low, by up to about half where that atom is much the lighter. Reactants and products are each at their lowest found, and apart, from runs that aren't among those timed here. Atoms count as bonded within 1.22 times the sum of their covalent radii plus 0.1 Å, and hollows of different stacking aren't told apart.", "search": "The learned potential PET-MAD began 18 scans and 40 guesses with the bonds half made, and refined the lowest, which it also tried at 24 other places. Another learned potential climbed from 32 copies of the lowest tops. DFT tried 3 of the lowest paths, and a lower one may exist. Moves between sites and conformers are taken to be faster than the step. One calculator jumped between all these structures, which is the likely cause of any warning on its trajectory's energy.", "known_errors": ["Against 15 barriers of small molecules on Ru, Rh, Ir and NiAl, derived from measurements (three are those of functionals that match molecular beams, one of them RPBE), the mean absolute error was 0.41 eV (46% of the mean size) in rev-vdW-DF2, 0.50 (55%) in r²SCAN+rVV10, 0.35 (39%) in optB88-vdW and 0.16 (18%) in RPBE. On average rev-vdW-DF2 put the 7 from the gas 0.56 eV (77%) too low, the 5 splittings on the surface 0.29 eV (31%) too low and the 3 recombinations 0.28 eV (22%) too high. In rev-vdW-DF2, 29 differences between them of over 0.2 eV (0.87 on average) were 58% off, and 86% had the right sign. So rev-vdW-DF2 missed our pass mark (0.2 eV and 25%, with differences under 50% off and 85% right in sign). RPBE met it. Trends between faces are barely tested. No measured case had a halogen, a precursor or a large ligand, or was on Mo or a silicide.", "A random 162 steps were searched again on PET-MAD alone, about three times as hard and from another seed. In rev-vdW-DF2 its top was over 0.1 eV lower (about 14% of a typical barrier) in 24, and that much higher in 11. Only 10 of the lower ones were converged saddles that lead to the products, and those were at most 0.5 eV lower.", "As a test of the program alone, VASP made r²SCAN+rVV10 single points on the same structures for 1099 steps of smaller fragments without spin. Its barriers differed from our DFT code's by a mean 0.004 eV (0.6% of their mean size), and by at most 0.03."], "outcome": "The top is a saddle that was converged on DFT's forces, with a negative curvature along its mode. DFT relaxations from its two sides gave the structures before and after it. Those could stop at 0.05 eV/Å, so either may be a shelf and no true minimum.", "top_above_the_reactants_eV": {"rev-vdW-DF2": 1.59, "r²SCAN+rVV10": 1.75, "optB88-vdW": 1.59, "RPBE": 1.3, "range": "0.45 eV, 29% of their mean size (0.16 eV without RPBE)"}, "reaction_energy_eV": {"rev-vdW-DF2": 0.94, "r²SCAN+rVV10": 1.05, "optB88-vdW": 0.91, "RPBE": 0.89, "range": "0.16 eV, 17% of their mean size (0.14 eV without RPBE)", "signs": "agree"}, "rates": {"about": "By transition-state theory, at kT/h over the highest in free energy of the top and the two sides, with no tunnelling, diffusion or count of equivalent paths. Where two fragments meet, a constant is per site, and is to be multiplied by both coverages. The adsorbate's atoms vibrate harmonically on a rigid slab, with imaginary modes and those under 50 cm⁻¹ raised to that, which understates the entropy of what is loosely bound.", "°C": [200, 300, 400], "forward": {"rev-vdW-DF2_zero_point_change_to_the_top_eV": -0.22, "rev-vdW-DF2_prefactor_over_the_top_at_300_°C_per_s": "6.2e+14", "log10_rate_constant_per_s": {"rev-vdW-DF2": [0.0, 2.8, 4.7], "r²SCAN+rVV10": [-1.7, 1.4, 3.5], "optB88-vdW": [0.0, 2.8, 4.7], "RPBE": [3.1, 5.3, 6.9], "range": [4.8, 3.9, 3.4], "range_without_RPBE": [1.7, 1.4, 1.2]}}, "backward": {"rev-vdW-DF2_zero_point_change_to_the_top_eV": -0.04, "rev-vdW-DF2_prefactor_over_the_top_at_300_°C_per_s": "1.1e+14", "log10_rate_constant_per_s": {"rev-vdW-DF2": [7.5, 8.7, 9.6], "r²SCAN+rVV10": [6.9, 8.2, 9.2], "optB88-vdW": [7.1, 8.4, 9.3], "RPBE": [9.9, 10.7, 11.3], "range": [3.0, 2.5, 2.1], "range_without_RPBE": [0.6, 0.5, 0.4]}}}, "in_rev-vdW-DF2": {"apart": {"CHNH*": "C to 1 Mo and 1 Si; N to 1 Mo and 1 Si", "CNH*": "C to 1 Mo and 2 Si; N to 1 Mo", "H*": "H to 1 Mo"}, "along_the_path": {"before": {"eV_against_the_top_on_the_structures_mesh": -0.03, "parting_C1–H2_Å": 1.29, "bonded": "C to 1 Mo; H to 1 Mo"}, "top": {"eV_against_the_top_on_the_structures_mesh": 0.0, "parting_C1–H2_Å": 1.53, "bonded": "C to 1 Mo; H to 1 Mo"}, "after": {"eV_against_the_top_on_the_structures_mesh": -0.2, "parting_C1–H2_Å": 2.23, "bonded": "C to 1 Mo; H to 1 Mo and 1 Si"}}, "at_the_top": {"bonds_to_the_slab_Å": {"C1–Mo(s)": [1.99], "H2–Mo(s)": [1.77]}, "own_bonds_Å": {"C1–N3": 1.22, "N3–H4": 1.02}, "bader_charge_e": -0.43, "bader_charges_e": {"C1": 0.53, "H2": -0.11, "N3": -1.28, "H4": 0.44}, "work_function_eV": {"clean": 4.45, "with_it": 4.4}, "d_band_centre_of_the_bonded_atoms_when_clean_eV": -0.11, "largest_move_of_a_slab_atom_Å": 0.12, "wavenumbers_cm-1": "550i 55 75 219 352 421 426 489 729 1764 1798 3511", "structure_Å": "C1 0.00 0.00 1.93; H2 0.15 1.47 1.51; N3 -0.03 -0.18 3.14; H4 -0.14 -1.07 3.62; Mo(s) 0.07 0.52 0.02"}}, "run_times": ["a search for a fragment's poses with the learned potential PET-MAD (88 atoms): 198 s on 16 vCPUs (AMD EPYC).", "a search for a step's saddles with the learned potential PET-MAD (88 atoms): 1,212 s on 16 vCPUs (Intel Xeon).", "rev-vdW-DF2 search for a saddle and its ends in our DFT code, with the learned potential PET-MAD choosing the steps, 2 runs (88 atoms): 509 to 833 s each on 16 vCPUs (AMD EPYC).", "rev-vdW-DF2 relaxation of a slab in our DFT code (84 atoms): 23 s on 16 vCPUs (AMD EPYC).", "rev-vdW-DF2 single point on a slab in our DFT code, with a search for lower electronic states, 3 runs (84 to 88 atoms): 23 to 313 s each on 16 vCPUs (AMD EPYC).", "r²SCAN+rVV10 single point on a slab in our DFT code, with a search for lower electronic states, 2 runs (84 to 88 atoms): 89 to 129 s each on 16 vCPUs (AMD EPYC).", "optB88-vdW single point on a slab in our DFT code, with a search for lower electronic states, 2 runs (84 to 88 atoms): 34 to 62 s each on 16 vCPUs (AMD EPYC, Intel Xeon).", "RPBE single point on a slab in our DFT code, with a search for lower electronic states, 2 runs (84 to 88 atoms): 36 to 37 s each on 16 vCPUs (AMD EPYC).", "searches for saddles and their ends with a learned potential, and not DFT (88 atoms): 21 s on one shared H100.", "rev-vdW-DF2 force constants of an adsorbate by finite differences in our DFT code (88 atoms): 339 s on 16 vCPUs (AMD EPYC)."]}